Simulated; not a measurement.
{"material": "Cr(110) on PbWO₄(101) (scheelite structure)", "family": "metal films on oxides and halides", "design": {"metal": "Cr(110)", "substrate": "PbWO4(101)"}, "interface": "Cr(110) on PbWO₄(101) (scheelite structure)", "metal_structure": "bcc", "model": "A clean film on a clean face, at 0 K. It is strained to a common cell with at least six of its atoms to a layer, and never to a smaller one or a multiple of that, even where the two lattices match, so it usually meets the face at many different sites. The work of adhesion is the work to part them, or twice the metal's surface energy if that is less. The contact angle follows from it by the Young–Dupré equation.", "method": "r²SCAN+rVV10 with PAW at 450 eV, in our DFT code. The learned potential PET-MAD searched for the face's reconstruction and the film's placing, and DFT relaxed the lowest that it found, with the ceramic's lower half held and the film's outer layers rigid. There is no dipole correction. Each material's crystal and surface energy, and an insulator's band edges, were calculated once beforehand, and aren't among this design's timed runs.", "check_against_measurements": {"summary": "The work of adhesion was compared with published wetting, mostly read at second hand (Harding 1970, Ogino 1973, Li 1992, Gladkikh 2015, and others). Nearly all is of liquid drops, whose works were divided by 0.78, the median ratio of the liquids' measured tensions to the calculated surface energies. On 46 pairs, changes were 0.73 J/m² off, against 0.84 for predicting none, but changes of substrate alone were no better than predicting none, and Fe, Co and Ni on silica came out about 1 J/m² too low. So the least change is supported only for a change of metal. A single contact angle, fitted to all pairs, does better, at 0.60. Pairs that reacted in the laboratory were left out, though some are allowed here, such as Ti on MgO. The angle was not scored, and the height and the barrier are unchecked. Three pairs that were found later, on Y₂O₃ and BaTiO₃, were missed by 0.4 to 0.6 J/m², and leave those figures nearly as they are. Only 16 of the listed crystals were compared, so the rest are unchecked, as are films of Sb, Bi and compounds.", "properties": {"work of adhesion": {"bar": "missed, with an error in a change of 0.73 J/m² where at most 0.45 was allowed, and 73% of signs right where 80% were needed", "least_change_taken_as_resolved": "0.8 J/m²"}}, "failed": {"a work of adhesion's change between two substrates": "an error in a change of 0.68 J/m², against a bar of 0.45 and 0.60 for predicting no change"}}, "warnings": ["This method makes chromium far too magnetic, with 2.4 to 2.8 μB inside test films and a lattice constant of 2.945 Å in our DFT code, and 2.7 μB and 2.950 Å for the crystal in VASP, against a measured 0.62 μB and 2.884 Å (as quoted by Harris-Lee et al. 2021, arXiv:2103.02532). Held nonmagnetic, in cells of other strains, its surface energy was a quarter higher, and its work to part about 0.1 J/m² higher on three oxides and 1.0 higher on one nitride. So its values needn't be real chromium's.", "The pair was screened for reactions by a potential with no spin, which can miss this metal's.", "There is no Hubbard U, and no spin unless the metal is a magnet, so electrons that pass to the oxide's cations are poorly described.", "There is no spin–orbit coupling, which weakens the bonds of metallic bismuth, and lowers the conduction edge of a compound of lead or bismuth."], "caution": "Some of these results are doubtful; see the notes after them.", "work_of_adhesion_J_per_m2": 1.25, "work_to_part_J_per_m2": 1.25, "work_to_part_before_sides_relax_J_per_m2": 3.13, "work_to_part_by_PET_MAD_J_per_m2": 1.19, "given_back_as_sides_relax_J_per_m2": {"film": 0.19, "ceramic": 1.7}, "contact_angle_degrees": 127, "metal_surface_energy_J_per_m2": 3.13, "ceramic_surface_energy_mean_of_both_faces_J_per_m2": 0.5, "first_layer_above_highest_ceramic_atom_angstrom": 1.27, "first_layer_to_nearest_ceramic_atom": {"Cr–Pb": {"least_angstrom": 2.65, "mean_angstrom": 3.35, "film_atoms": 18, "film_atoms_near_the_least": 4, "near_means_within_angstrom": 0.35}, "Cr–O": {"least_angstrom": 1.96, "mean_angstrom": 2.28, "film_atoms": 18, "film_atoms_near_the_least": 15, "near_means_within_angstrom": 0.35}, "Cr–W": {"least_angstrom": 2.61, "mean_angstrom": 3.61, "film_atoms": 18, "film_atoms_near_the_least": 2, "near_means_within_angstrom": 0.35}}, "in_the_top_angstrom_of_a_cell_of_the_bare_face": "3 O and 1 Pb", "area_angstrom2": 107.3, "film_principal_strains": [0.0132, -0.0408], "angle_as_laid_between_film_shortest_in_plane_bond_and_face_shortest_repeat_degrees": 25.7, "k_mesh": [4, 2, 1], "electron_barrier_with_HSE06_edges_eV": 1.28, "ceramic_HSE06_gap_on_its_mesh_eV": 4.36, "barrier_range_over_the_middle_atoms_eV": 0.58, "barrier_definition": "The bulk's HSE06 conduction edge, lined up on the electrostatic potential at the slab's middle atoms, less the slab's r²SCAN+rVV10 Fermi level. The range is the span of those atoms' line-ups. That span is between single sites of a thin, relaxed slab, and isn't the mean's error. In 173 test designs the innermost atoms alone moved the mean by at most about 0.25 eV.", "bulk_HSE06_and_r2SCAN_edges_seconds_on_16_CPUs": 376, "crystals": ["PbWO₄ is indexed in I41/a, with a = 5.452 Å, c = 11.933 Å, as DFT relaxed it. It started from the Crystallography Open Database's entry 9009813, which PET-MAD relaxed first."], "structure_relaxed_by_PET_MAD": {"cell_angstrom": [[-5.011, 5.035, 0.0], [-11.289, -10.07, 0.0], [0.0, 0.0, 27.465]], "elements": ["Pb", "Pb", "Pb", "O", "O", "O", "O", "O", "O", "O", "O", "O", "W", "W", "W", "O", "O", "O", "O", "O", "O", "W", "W", "W", "O", "O", "O", "O", "O", "O", "O", "O", "O", "Pb", "Pb", "Pb", "Pb", "Pb", "Pb", "O", "O", "O", "O", "O", "O", "O", "O", "O", "W", "W", "W", "O", "O", "O", "O", "O", "O", "W", "W", "W", "O", "O", "O", "O", "O", "O", "O", "O", "O", "Pb", "Pb", "Pb", "Cr", "Cr", "Cr", "Cr", "Cr", "Cr", "Cr", "Cr", "Cr", "Cr", "Cr", "Cr", "Cr", "Cr", "Cr", "Cr", "Cr", "Cr", "Cr", "Cr", "Cr", "Cr", "Cr", "Cr", "Cr", "Cr", "Cr", "Cr", "Cr", "Cr", "Cr", "Cr", "Cr", "Cr", "Cr", "Cr", "Cr", "Cr", "Cr", "Cr", "Cr", "Cr", "Cr", "Cr", "Cr", "Cr", "Cr", "Cr", "Cr", "Cr", "Cr", "Cr", "Cr", "Cr", "Cr", "Cr", "Cr", "Cr", "Cr", "Cr", "Cr", "Cr", "Cr", "Cr", "Cr", "Cr", "Cr", "Cr", "Cr", "Cr", "Cr", "Cr"], "positions_angstrom": [[-8.578, -5.43, 5.634], [-15.682, -5.43, 5.634], [-6.486, -0.395, 5.634], [-8.982, -1.136, 5.5], [-11.074, -6.171, 5.5], [-1.878, -1.136, 5.5], [-11.712, -1.904, 6.036], [-13.804, -6.939, 6.036], [-4.608, -1.904, 6.036], [-13.634, -4.142, 6.412], [-4.438, 0.892, 6.412], [-6.531, -4.142, 6.412], [-10.054, -1.877, 6.676], [-12.147, -6.912, 6.676], [-2.95, -1.877, 6.676], [-9.478, -3.591, 6.914], [-11.57, -8.626, 6.914], [-7.385, 1.444, 6.914], [-9.138, -6.584, 7.589], [-4.953, 3.486, 7.589], [-7.046, -1.549, 7.589], [-13.568, -3.242, 7.921], [-4.372, 1.792, 7.921], [-6.465, -3.242, 7.921], [-9.942, -0.999, 8.24], [-12.035, -6.034, 8.24], [-2.839, -0.999, 8.24], [-11.941, -3.136, 8.644], [-2.745, 1.899, 8.644], [-4.838, -3.136, 8.644], [-14.589, -4.162, 9.067], [-5.393, 0.873, 9.067], [-7.486, -4.162, 9.067], [-10.022, -4.692, 9.182], [-0.826, 0.343, 9.182], [-7.93, 0.343, 9.182], [-11.342, -1.131, 10.409], [-13.443, -6.106, 10.338], [-4.166, -1.297, 10.384], [-9.073, -6.481, 10.693], [-4.704, 3.422, 10.522], [-7.316, -1.51, 11.124], [-9.72, -2.91, 11.237], [-11.712, -7.812, 10.608], [-7.292, 2.017, 10.828], [-11.484, -5.616, 11.948], [-2.165, -0.241, 11.48], [-9.624, -0.024, 12.169], [-10.338, -7.302, 11.655], [-5.62, 2.226, 11.463], [-8.205, -2.609, 12.17], [-14.609, -3.864, 11.933], [-4.547, 0.773, 11.781], [-7.028, -3.987, 12.331], [-12.417, -3.713, 13.845], [-2.638, 2.491, 12.486], [-4.957, -2.236, 12.673], [-11.096, -4.98, 13.794], [-2.529, 0.778, 12.906], [-10.149, 1.182, 13.405], [-8.078, -1.882, 13.844], [-10.247, -6.913, 13.565], [-5.805, 2.868, 13.086], [-9.51, -4.075, 13.726], [-12.29, -9.35, 13.882], [-8.535, 1.401, 14.563], [-12.801, -6.075, 14.794], [-3.554, 0.047, 14.286], [-5.31, -5.527, 14.719], [-7.653, -6.396, 13.577], [-15.196, -5.552, 13.526], [-6.261, -0.2, 13.611], [-18.298, -8.343, 15.929], [-21.042, -7.772, 15.962], [-21.89, -11.884, 16.045], [-23.85, -7.312, 15.73], [-24.758, -11.207, 16.164], [-25.364, -15.115, 16.022], [-27.632, -10.692, 16.072], [-28.445, -14.51, 15.895], [-20.232, -3.918, 15.938], [-16.248, -6.874, 16.084], [-19.256, -6.14, 15.946], [-20.074, -10.098, 15.965], [-22.115, -5.701, 16.213], [-22.803, -9.431, 15.84], [-23.613, -13.439, 15.832], [-25.764, -9.118, 15.811], [-26.5, -12.925, 15.912], [-29.515, -12.445, 16.04], [-17.64, -6.478, 17.872], [-20.554, -5.914, 17.905], [-21.394, -9.823, 17.863], [-23.55, -5.386, 17.899], [-24.318, -9.231, 17.88], [-25.188, -13.199, 17.904], [-27.241, -8.756, 17.913], [-28.092, -12.662, 17.904], [-31.038, -12.077, 17.876], [-21.634, -3.683, 17.931], [-19.512, -8.164, 17.898], [-25.374, -7.097, 17.837], [-22.485, -7.644, 17.946], [-23.258, -11.523, 17.888], [-29.179, -10.365, 17.929], [-26.21, -10.955, 17.955], [-27.079, -14.858, 17.869], [-18.704, -4.268, 17.895], [-18.073, -8.446, 19.882], [-20.998, -7.887, 19.882], [-21.836, -11.803, 19.882], [-23.923, -7.328, 19.882], [-24.761, -11.244, 19.882], [-25.599, -15.16, 19.882], [-27.686, -10.684, 19.882], [-28.524, -14.6, 19.882], [-20.16, -3.971, 19.882], [-16.192, -6.768, 19.882], [-19.116, -6.209, 19.882], [-19.955, -10.125, 19.882], [-22.041, -5.649, 19.882], [-22.879, -9.565, 19.882], [-23.718, -13.481, 19.882], [-25.804, -9.006, 19.882], [-26.642, -12.922, 19.882], [-29.567, -12.362, 19.882], [-17.654, -6.488, 21.965], [-20.579, -5.929, 21.965], [-21.417, -9.845, 21.965], [-23.504, -5.37, 21.965], [-24.342, -9.286, 21.965], [-25.18, -13.202, 21.965], [-27.266, -8.726, 21.965], [-28.105, -12.642, 21.965], [-31.029, -12.083, 21.965], [-21.622, -3.691, 21.965], [-19.536, -8.167, 21.965], [-25.385, -7.048, 21.965], [-22.46, -7.607, 21.965], [-23.298, -11.523, 21.965], [-29.148, -10.404, 21.965], [-26.223, -10.964, 21.965], [-27.061, -14.88, 21.965], [-18.698, -4.251, 21.965]]}, "structure_relaxed_by_DFT": {"cell_angstrom": [[-5.011, 5.035, 0.0], [-11.289, -10.07, 0.0], [0.0, 0.0, 27.465]], "elements": ["Pb", "Pb", "Pb", "O", "O", "O", "O", "O", "O", "O", "O", "O", "W", "W", "W", "O", "O", "O", "O", "O", "O", "W", "W", "W", "O", "O", "O", "O", "O", "O", "O", "O", "O", "Pb", "Pb", "Pb", "Pb", "Pb", "Pb", "O", "O", "O", "O", "O", "O", "O", "O", "O", "W", "W", "W", "O", "O", "O", "O", "O", "O", "W", "W", "W", "O", "O", "O", "O", "O", "O", "O", "O", "O", "Pb", "Pb", "Pb", "Cr", "Cr", "Cr", "Cr", "Cr", "Cr", "Cr", "Cr", "Cr", "Cr", "Cr", "Cr", "Cr", "Cr", "Cr", "Cr", "Cr", "Cr", "Cr", "Cr", "Cr", "Cr", "Cr", "Cr", "Cr", "Cr", "Cr", "Cr", "Cr", "Cr", "Cr", "Cr", "Cr", "Cr", "Cr", "Cr", "Cr", "Cr", "Cr", "Cr", "Cr", "Cr", "Cr", "Cr", "Cr", "Cr", "Cr", "Cr", "Cr", "Cr", "Cr", "Cr", "Cr", "Cr", "Cr", "Cr", "Cr", "Cr", "Cr", "Cr", "Cr", "Cr", "Cr", "Cr", "Cr", "Cr", "Cr", "Cr", "Cr", "Cr", "Cr", "Cr"], "positions_angstrom": [[-8.578, -5.43, 5.634], [-15.682, -5.43, 5.634], [-6.486, -0.395, 5.634], [-8.982, -1.136, 5.5], [-11.074, -6.171, 5.5], [-1.878, -1.136, 5.5], [-11.712, -1.904, 6.036], [-13.804, -6.939, 6.036], [-4.608, -1.904, 6.036], [-13.634, -4.142, 6.412], [-4.438, 0.892, 6.412], [-6.531, -4.142, 6.412], [-10.054, -1.877, 6.676], [-12.147, -6.912, 6.676], [-2.95, -1.877, 6.676], [-9.478, -3.591, 6.914], [-11.57, -8.626, 6.914], [-7.385, 1.444, 6.914], [-9.138, -6.584, 7.589], [-4.953, 3.486, 7.589], [-7.046, -1.549, 7.589], [-13.568, -3.242, 7.921], [-4.372, 1.792, 7.921], [-6.465, -3.242, 7.921], [-9.942, -0.999, 8.24], [-12.035, -6.034, 8.24], [-2.839, -0.999, 8.24], [-11.941, -3.136, 8.644], [-2.745, 1.899, 8.644], [-4.838, -3.136, 8.644], [-14.589, -4.162, 9.067], [-5.393, 0.873, 9.067], [-7.486, -4.162, 9.067], [-10.022, -4.692, 9.182], [-0.826, 0.343, 9.182], [-7.93, 0.343, 9.182], [-11.325, -1.094, 10.513], [-13.433, -6.096, 10.392], [-4.218, -1.284, 10.39], [-9.118, -6.466, 10.662], [-4.713, 3.43, 10.428], [-7.095, -1.448, 10.904], [-9.576, -2.856, 11.125], [-11.676, -7.951, 10.832], [-7.317, 2.037, 10.738], [-11.408, -5.538, 11.843], [-2.181, -0.21, 11.396], [-9.561, -0.012, 11.874], [-10.207, -7.422, 11.717], [-5.638, 2.228, 11.357], [-8.022, -2.527, 11.964], [-14.308, -3.882, 11.872], [-4.55, 0.797, 11.71], [-6.948, -3.963, 12.114], [-12.291, -3.457, 13.812], [-2.66, 2.564, 12.373], [-4.851, -2.199, 12.607], [-11.226, -4.898, 13.597], [-2.468, 0.852, 12.807], [-9.847, 1.164, 13.242], [-7.987, -1.87, 13.654], [-10.258, -6.948, 13.566], [-5.855, 2.893, 12.96], [-9.607, -4.082, 13.711], [-12.21, -9.227, 13.73], [-8.467, 1.566, 14.534], [-12.694, -5.836, 14.671], [-3.497, 0.16, 14.183], [-5.244, -5.348, 14.592], [-7.618, -6.162, 13.581], [-15.25, -5.677, 13.541], [-6.154, -0.195, 13.6], [-18.08, -8.176, 15.918], [-20.95, -7.556, 15.984], [-21.776, -11.699, 16.031], [-23.87, -7.102, 15.724], [-24.65, -11.027, 16.177], [-25.412, -14.95, 16.027], [-27.65, -10.495, 16.142], [-28.409, -14.391, 15.795], [-20.124, -3.697, 15.868], [-16.111, -6.562, 16.097], [-19.131, -5.91, 15.911], [-19.978, -9.912, 15.951], [-22.031, -5.398, 16.212], [-22.724, -9.334, 15.872], [-23.606, -13.211, 15.815], [-25.758, -8.919, 15.707], [-26.489, -12.683, 15.69], [-29.487, -12.232, 16.002], [-17.598, -6.246, 18.066], [-20.518, -5.692, 18.109], [-21.349, -9.624, 18.075], [-23.475, -5.155, 18.09], [-24.259, -9.037, 18.055], [-25.107, -12.994, 18.083], [-27.181, -8.524, 18.086], [-28.027, -12.458, 18.073], [-30.957, -11.882, 18.091], [-21.568, -3.451, 18.118], [-19.473, -7.935, 18.075], [-25.31, -6.856, 18.026], [-22.42, -7.407, 18.085], [-23.209, -11.318, 18.093], [-29.069, -10.178, 18.129], [-26.147, -10.746, 18.108], [-26.975, -14.631, 18.058], [-18.635, -4.038, 18.062], [-18.005, -8.227, 20.196], [-20.93, -7.668, 20.196], [-21.768, -11.584, 20.196], [-23.855, -7.108, 20.196], [-24.693, -11.024, 20.196], [-25.531, -14.94, 20.196], [-27.617, -10.465, 20.196], [-28.456, -14.381, 20.196], [-20.092, -3.752, 20.196], [-16.124, -6.549, 20.196], [-19.048, -5.99, 20.196], [-19.887, -9.906, 20.196], [-21.973, -5.43, 20.196], [-22.811, -9.346, 20.196], [-23.65, -13.262, 20.196], [-25.736, -8.787, 20.196], [-26.574, -12.703, 20.196], [-29.499, -12.143, 20.196], [-17.586, -6.269, 22.279], [-20.511, -5.71, 22.279], [-21.349, -9.626, 22.279], [-23.436, -5.15, 22.279], [-24.274, -9.066, 22.279], [-25.112, -12.982, 22.279], [-27.198, -8.507, 22.279], [-28.036, -12.423, 22.279], [-30.961, -11.864, 22.279], [-21.554, -3.472, 22.279], [-19.468, -7.948, 22.279], [-25.317, -6.829, 22.279], [-22.392, -7.388, 22.279], [-23.23, -11.304, 22.279], [-29.08, -10.185, 22.279], [-26.155, -10.745, 22.279], [-26.993, -14.661, 22.279], [-18.629, -4.032, 22.279]]}, "notes_on_the_results": {"warnings": ["The ceramic's top, from which the height is taken, is at its highest O, and 0.60 Å above the bare face's. Of the atoms in its outer 1 Å, 9 of 10 O have risen by 0.11 to 1.16 Å, 2 of 2 W have risen by 0.36 to 0.71 Å, 1 of 10 O has sunk by 0.17 Å and 3 of 3 Pb have sunk by 0.33 to 0.39 Å.", "The ceramic itself would cleave for less than the work of adhesion, at 0.99 J/m²."]}, "run_times": ["search of a film's placings with PET-MAD (144 atoms): 406 s on 16 vCPUs (AMD EPYC).", "r²SCAN+rVV10 relaxation of a slab in our DFT code (144 atoms): 2,352 s on 60 vCPUs (AMD EPYC).", "r²SCAN+rVV10 relaxation of a slab in our DFT code, 5 runs (72 atoms): 76 to 891 s each on 16 vCPUs (AMD EPYC).", "r²SCAN+rVV10 levels of a slab in our DFT code (144 atoms): 187 s on 60 vCPUs (AMD EPYC)."]}